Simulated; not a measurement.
{"property": "capture of carriers at a defect's level", "host": "Hf₀.₅Zr₀.₅O₂ in hafnia's polar orthorhombic form, with Hf and Zr in alternate (001) planes", "formula": "HfZrO4", "space_group": "Pc", "defect": "Al on a site of Zr next to N on a site of O", "symbol": "Al_Zr–N_O", "level": "(-1/-2)", "lies_on": "site 1 of O's 4 kinds (1 Hf and 2 Zr at a mean 2.11 Å in the crystal)", "method": "Every value is calculated by DFT, and not measured, in our plane-wave PAW DFT code. Each is under its method's name: the screened hybrid HSE06; DD-r²SCAN, which is r²SCAN with a share of 1/ε∞ = 0.205 of unscreened exact exchange; the middle-range hybrid HISS; or plain r²SCAN, whose gap is too narrow. The cell has 144 sites, on r²SCAN's lattice, with one mean-value k-point and smooth cutoffs centred on 510 eV (HSE06 and HISS) and 540 eV (DD-r²SCAN and r²SCAN). Each charge's start came from a search of many sites, shapes and spins in r²SCAN and HSE06, on an earlier build. HSE06 relaxed those starts. To find two states that a downhill path joins, one charge's structure is then given the other charge and relaxed. Each method relaxed both states at those spins, and followed each along the line through the minima, with closed shells kept unpolarised. Lower electronic states were searched for at both minima's structures, and not at the other points. The points take a looser SCF tolerance than the default, which moved a test's energy by under 0.2 meV. Where the carrier leaves its orbital on the defect, the difference of the two curves is extended as a straight line. Levels have Kumagai and Oba's correction (Phys. Rev. B 89, 195205), and count from that method's own band edges. The ions beyond the cell are added, as a second vibration that a point charge displaces, to the relaxation energies, Huang–Rhys factors, light, barriers and cross-sections. Cross-sections follow Alkauskas, Yan and Van de Walle (Phys. Rev. B 90, 075202), on each method's anharmonic curves. All take HSE06's electron–phonon coupling with the bands within 26 meV of the edge, uncorrected for the cell's charge, and a point charge's Sommerfeld factor at HSE06's harmonic mean mass. That analysis is by our own code. There is no spin–orbit coupling, dispersion term, vibrational entropy or narrowing of the gap by vibrations.", "lab_check": {"result": "This kind missed most of the marks that were set before it was compared with measurements. Only its levels passed. The figures are HSE06's, mostly for Si, Ge and GaN, and no gate oxide or silicon nitride was checked.", "levels": "Passed in HSE06 and DD-r²SCAN, and missed in the other two. 55 of 57 were found, and missed by 0.13 eV on average (10% of the gap), and by up to 0.67. DD-r²SCAN's missed by 0.13, HISS's by 0.18 and r²SCAN's by 0.28. Differences within a host missed by 0.14 eV, which is 90% of their mean size, though those over 0.2 eV had the right sign in 93% of pairs. The only three in oxides (Ga₂O₃ and ZnO) were all about 0.4 eV too shallow (34 to 71% of their depth). HSE06's gaps of GaN and AlN are 8% too narrow, and the other hybrids' 5 to 16% too wide. Oxides' gaps may be further off.", "relaxation_energies": "Missed. 20 were too large by 0.17 eV on average (53% of the measured mean), as an offset and not a factor, and the other hybrids' were larger still. In GaN about 0.07 eV of that comes from how the measured ones are defined. Changes within a host were good to 28%, and those over 0.1 eV had the right sign in 96% of pairs. Ten phonon energies were 37% too low, largely as they leave out the ions beyond the cell.", "light": "Missed. All 16 energies were too low, by 0.45 eV on average (17%; DD-r²SCAN's missed by 12% and HISS's by 11%) and by up to 1.3 in ZnO, though changes over 0.2 eV within a host all had the right sign. Ten widths in GaN were within 11% on average, but their order was unreliable.", "cross_sections": "Missed badly. 30 of 44 got a value. The 16 that release under three times their relaxation energy were off by a median factor of 10, and by up to 10⁵. The other 14 were off by a median factor of about 6,000, and by up to 10¹⁰ or more, nearly all too low, as were all 7 at attractive centres.", "barriers": "Missed. The cross-sections' own had a value for only 11, which missed by 0.02 eV on average, or as much as their size. Of the 16 classical barriers on the curves, 8 were under 0.1 eV, and the rest were 0.12 to 2.3 eV. So a high barrier or a small cross-section here doesn't show that the real capture is slow."}, "known_error": "A random sample, of 69 levels of 25 defects, was repeated in HSE06 in a cell about twice as large, at one k-point. In gaps over 2 eV the levels moved by 0.3% of the gap on average, the relaxation energies by 1.5% of their mean and the barriers by 5% of theirs. In narrower gaps those were 1.3%, 7% and 27%, the last mostly in a few cases. Cross-sections typically moved under twofold, but at worst by over 10⁵ (in Ge). By the later, fuller set of those repeats, about one in nine distances between the minima, and one in seven Huang–Rhys factors, moved by 10% or more. Searching 26 crossings in all coordinates changed their barriers by about 20% of their mean, and lowered 5 by over 0.1 eV. In a small cell, VASP's HSE06 repeated 172 sums of the two relaxation energies to 0.3% of their mean in the wider gaps, and to 0.5% in the narrower. In one more it ended in another electronic state, and was 55% higher. A barrier that rests on an extended curve is rough. Searching 61 defects again, with three times the random moves, found a lower state at 7 of their 183 stable charges (4%).", "definitions": "Q is the mass-weighted distance along the straight line from the higher charge's minimum (x = 0) to the lower's (x = 1). A charge's relaxation energy is its energy at the other's structure above its own minimum. Its phonon energy is from the cell's curvature along Q about that minimum, and its Huang–Rhys factor counts the phonons in its relaxation. A barrier on the curves is the least classical energy at which the two states meet, with the carrier at its band's edge. Tunnelling or a crossing off the line can make a real activation energy far lower, and a repulsive centre's field adds to it. Marcus's is (released − λ)²/4λ, for the mean relaxation energy λ, where the two are within twofold. A capture is inverted if it releases more than the final charge's relaxation energy. Light's energies are vertical ones, between the level and that band's edge. They're given where they lie in the gap and both charges keep the carrier on the defect, and don't show that it glows. A width is at half height, for a Gaussian. It takes one vibration along the line for all those in the cell, and so is narrower than they would give wherever soft and stiff ones both take part. A cross-section is for direct capture by many phonons alone, into one final structure, and is the coefficient over √(3kT/m), with the density-of-states mass. It leaves out capture through excited or hydrogen-like states, other vibrations, Auger capture and light, so a real one can be far larger. The carrier is taken to be in its band, though many oxides trap holes by themselves. A host's atom between the sites, with an empty site beside it, has sometimes just swung aside by about 1 Å, with its bonds whole. A small v is a vacancy.", "notes_with_values_in_HSE06_unless_they_name_another_method": ["In this host HSE06 traps a hole with no defect, about 0.35 eV from its band's edge. So a defect binds one only by as much as its level is deeper than that.", "Some of these results are doubtful; see the notes after them."], "band_gap_eV": {"HSE06": 5.62, "DD-r²SCAN": 6.33, "HISS": 6.49, "r²SCAN": 4.47}, "level_above_valence_band_eV": {"HSE06": 2.8, "DD-r²SCAN": 3.29, "HISS": 3.55, "r²SCAN": 2.07}, "distance_between_the_minima_u½Å": {"HSE06": 2.95, "DD-r²SCAN": 3.0, "HISS": 2.99, "r²SCAN": 2.85}, "longest_move_of_an_atom_Å": {"HSE06": 0.16, "DD-r²SCAN": 0.17, "HISS": 0.17, "r²SCAN": 0.16}, "part_of_each_relaxation_energy_from_ions_beyond_the_cell_eV": 0.29, "states": [{"charge": -1, "net_spin_μB": 1, "structure_in_HSE06": "One Al lies 0.30 Å from a 7-fold site of Zr, with 5 O at 1.92 to 2.05 Å and 1 N at 1.97 Å. One N lies on a 3-fold site of O, with 1 Al at 1.97 Å, 1 Hf at 2.23 Å, 1 Zr at 2.25 Å and 3 O at 2.64 to 2.70 Å. Those two atoms are 1.97 Å apart.", "relaxation_energy_eV": {"HSE06": 1.35, "DD-r²SCAN": 1.4, "HISS": 1.48, "r²SCAN": 1.24}, "phonon_energy_meV": {"HSE06": 31, "DD-r²SCAN": 31, "HISS": 32, "r²SCAN": 31}, "Huang_Rhys_factor": {"HSE06": 38.0, "DD-r²SCAN": 39.0, "HISS": 40.0, "r²SCAN": 34.0}}, {"charge": -2, "net_spin_μB": 0, "structure_in_HSE06": "One Al lies on a 7-fold site of Zr, with 5 O at 1.92 to 2.12 Å and 1 N at 1.93 Å. One N lies on a 3-fold site of O, with 1 Al at 1.93 Å, 1 Hf at 2.05 Å and 1 Zr at 2.05 Å. Those two atoms are 1.93 Å apart.", "relaxation_energy_eV": {"HSE06": 1.35, "DD-r²SCAN": 1.39, "HISS": 1.44, "r²SCAN": 1.26}, "phonon_energy_meV": {"HSE06": 34, "DD-r²SCAN": 34, "HISS": 35, "r²SCAN": 34}, "Huang_Rhys_factor": {"HSE06": 35.0, "DD-r²SCAN": 36.0, "HISS": 36.0, "r²SCAN": 32.0}}], "electron_capture": {"reaction": "Al_Zr–N_O(-1) + e⁻ → Al_Zr–N_O(-2)", "centre": "repulsive", "energy_released_eV": {"HSE06": 2.82, "DD-r²SCAN": 3.04, "HISS": 2.95, "r²SCAN": 2.4}, "Marcus's_barrier_eV": {"HSE06": 0.4, "DD-r²SCAN": 0.49, "HISS": 0.38, "r²SCAN": 0.27}, "emitted_light_eV": {"HSE06": 1.47, "DD-r²SCAN": 1.66, "HISS": 1.51, "r²SCAN": 1.14}, "its_width_at_0_K_eV": {"HSE06": 0.55, "DD-r²SCAN": 0.56, "HISS": 0.57, "r²SCAN": 0.54}, "absorbed_light_that_frees_the_carrier_eV": {"HSE06": 4.17, "DD-r²SCAN": 4.45, "HISS": 4.43, "r²SCAN": 3.63}, "doubts_on_the_cross_section": "With the coupling at Al_Zr–N_O(-1) instead, HSE06 gives 2.1e-23 cm².", "direct_multiphonon_cross_section_at_300_K_cm²": {"HSE06": 2.7e-22, "DD-r²SCAN": 2.3e-23, "HISS": 2.8e-22, "r²SCAN": 1.2e-20}, "its_range_among_the_hybrids_in_decades": 1.1, "in_HSE06": {"coupling_eV_per_u½Å": 0.0061, "coupling_taken_at": "Al_Zr–N_O(-2)", "Sommerfeld_factor_at_300_K": 0.015, "coefficient_at_300_K_cm³_per_s": 2.3e-15, "cross_section_cm²": {"150 K": 7.6e-24, "450 K": 3.7e-21}, "its_activation_energy_near_300_K_eV": 0.16}}, "hole_capture": {"reaction": "Al_Zr–N_O(-2) + h⁺ → Al_Zr–N_O(-1)", "centre": "attractive", "energy_released_eV": {"HSE06": 2.8, "DD-r²SCAN": 3.29, "HISS": 3.55, "r²SCAN": 2.07}, "barrier_rests_on_an_extended_curve_in": "HSE06", "Marcus's_barrier_eV": {"HSE06": 0.39, "DD-r²SCAN": 0.64, "HISS": 0.75, "r²SCAN": 0.14}, "emitted_light_eV": {"HSE06": 1.45, "DD-r²SCAN": 1.88, "HISS": 2.07, "r²SCAN": 0.83}, "its_width_at_0_K_eV": {"HSE06": 0.56, "DD-r²SCAN": 0.58, "HISS": 0.6, "r²SCAN": 0.54}, "absorbed_light_that_frees_the_carrier_eV": {"HSE06": 4.15, "DD-r²SCAN": 4.67, "HISS": 4.99, "r²SCAN": 3.33}, "doubts_on_the_cross_section": "An attractive centre often captures much faster through its hydrogen-like states.", "direct_multiphonon_cross_section_at_300_K_cm²": {"HSE06": 1.2e-17, "DD-r²SCAN": 3.6e-20, "HISS": 6e-21, "r²SCAN": 5.6e-15}, "its_range_among_the_hybrids_in_decades": 3.3, "in_HSE06": {"coupling_eV_per_u½Å": 0.026, "coupling_taken_at": "Al_Zr–N_O(-1)", "Sommerfeld_factor_at_300_K": 18.0, "coefficient_at_300_K_cm³_per_s": 8.6e-11, "cross_section_cm²": {"150 K": 3e-18, "450 K": 5.1e-17}, "its_activation_energy_near_300_K_eV": 0.08}}, "agreement_between_methods": {"the_level_lies": {"in the gap's lower half": "HSE06 and r²SCAN", "in the gap's upper half": "DD-r²SCAN and HISS"}, "the_lower_barrier_on_the_curves_is": {"neither, within 0.05 eV or both too high": "HSE06", "the electron's": "DD-r²SCAN and HISS", "the hole's": "r²SCAN"}, "the_electron's_capture_is": {"inverted": "HSE06, DD-r²SCAN, HISS and r²SCAN"}, "the_hole's_capture_is": {"inverted": "HSE06, DD-r²SCAN, HISS and r²SCAN"}, "range_of_λ_among_the_hybrids_as_percent_of_its_mean": 8}, "atoms_in_HSE06": {"orbital_that_takes_the_carrier": "By Löwdin's projections at x = 0.5 and one k-point, which can make like atoms differ, it has 67% on N1 (mostly p), 6% on Zr1 (mostly d) and 6% on Hf1 (mostly d), and 1% on the half of the atoms that is furthest from the defect.", "bonds_and_near_distances_that_change_most_Å_from_-1_to_-2": ["O11–Hf1 2.320 → 2.518", "Zr1–N1 2.245 → 2.050", "Hf1–N1 2.226 → 2.050", "Zr1–O9 2.345 → 2.474", "Zr1–O10 2.150 → 2.278", "O8–Hf1 2.160 → 2.279"], "columns": "atom | place at x = 0, in Å from the defect's middle | move to x = 1, in Å | moments at x = 0 and 1, in μB | Bader charges likewise", "nearest_atoms": ["Al1 | -0.51 0.71 0.44 | 0.05 -0.09 -0.04 | 0.03 0.00 | 2.57 2.56", "N1 | 0.51 -0.71 -0.44 | 0.06 -0.04 -0.01 | 0.75 0.00 | -1.40 -1.85", "O1 | -0.88 -0.25 2.06 | 0.00 0.00 -0.01 | 0.01 0.00 | -1.47 -1.48", "O2 | 0.96 1.70 1.37 | 0.01 -0.01 -0.01 | 0.00 0.00 | -1.47 -1.46", "O3 | -2.08 -0.22 -0.40 | -0.01 -0.01 -0.02 | 0.02 0.00 | -1.43 -1.44", "O4 | -1.58 2.06 1.50 | 0.00 0.00 -0.01 | 0.00 0.00 | -1.45 -1.43", "O5 | -1.23 2.02 -0.97 | 0.02 -0.03 -0.01 | 0.00 0.00 | -1.46 -1.46", "Hf1 | 0.04 -1.87 -2.28 | 0.03 0.08 0.13 | 0.03 0.00 | 2.74 2.69", "Zr1 | 2.30 -1.87 0.26 | -0.10 0.08 -0.02 | 0.02 0.00 | 2.69 2.63", "O6 | 3.17 -0.23 -0.52 | 0.11 0.00 -0.01 | 0.04 0.00 | -1.36 -1.38", "O7 | 1.29 -3.24 -1.02 | -0.01 -0.04 0.00 | 0.01 0.00 | -1.40 -1.40", "O8 | 1.08 -3.28 -3.56 | 0.01 0.00 0.01 | 0.00 0.00 | -1.39 -1.40", "O9 | 3.93 -2.93 -1.06 | 0.01 -0.02 -0.03 | 0.00 0.00 | -1.39 -1.39", "O10 | 3.70 -2.93 1.50 | 0.02 0.00 0.00 | 0.00 0.00 | -1.39 -1.40", "O11 | -1.57 -2.94 -3.56 | -0.04 -0.04 -0.03 | 0.00 0.00 | -1.39 -1.38"]}, "curves_in_HSE06": {"columns": "x | Q in u½Å | the cell's energy in eV above its own minimum, of Al_Zr–N_O(-1) | of Al_Zr–N_O(-2). Brackets mark a point that the curve leaves out, as one charge's electrons are changing their state there or before it, and a dash one that wasn't obtained.", "points": ["-1.60 | -4.71 | 2.612 | 6.209", "-1.18 | -3.48 | 1.406 | 4.523", "-0.77 | -2.28 | 0.600 | 3.091", "-0.37 | -1.09 | 0.137 | 1.913", "0.00 | 0.00 | 0.000 | 1.062", "0.25 | 0.74 | 0.064 | 0.615", "0.50 | 1.48 | 0.259 | 0.282", "0.75 | 2.22 | 0.591 | 0.073", "1.00 | 2.95 | 1.066 | 0.000", "1.35 | 3.99 | 1.977 | 0.155", "1.68 | 4.96 | (3.072) | 0.620", "2.00 | 5.91 | (4.003) | 1.422", "2.32 | 6.86 | – | 2.626"]}, "host_crystal": {"primitive_cell_Å": ["0.0000 5.0511 0.0000", "-0.0077 0.0000 5.0781", "5.2654 0.0000 -0.0080"], "supercell_matrix": [[-2, 1, -1], [1, -2, -1], [-1, -2, 1]], "nearest_image_Å": 12.5, "means_over_directions_in_r²SCAN": {"optical_permittivity": 4.88, "static_permittivity": 23.6, "mean_longitudinal_optical_phonon_meV": 83}, "masses_of_one_band_and_valley_in_HSE06": {"electron": {"density_of_states": 1.8, "harmonic_mean": 1.8}, "hole": {"density_of_states": 2.5, "harmonic_mean": 1.7}}}, "notes_on_the_results": {"notes_with_values_in_HSE06_unless_they_name_another_method": ["This Al_Zr–N_O(-2) lies 0.29 eV above the lowest that was found at that charge, which lies on site 3 of O's 4 kinds (2 Hf and 2 Zr at a mean 2.19 Å in the crystal). The level between the two charges' lowest states, which needs a change of site, is at 2.51 eV from the valence band's edge.", "In the search for starts this pair at -2 lay above its separated parts at every Fermi level, so there it isn't bound, and would last only while they can't move."]}, "run_times": ["HSE06 relaxation and search for lower electronic states in our DFT code, 4 runs (144 atoms): 28 to 38 s each on one H100.", "HSE06 in our DFT code: both charges' relaxations, the points of both curves, and the searches for lower electronic states (144 atoms): 222 s on one H100.", "HSE06 relaxation of the perfect supercell, and band edges in the primitive cell, in our DFT code (144 atoms): 24 s on one H200.", "HSE06 electron–phonon couplings with the band edges in our DFT code (144 atoms): 137 s on one H100.", "DD-r²SCAN in our DFT code: both charges' relaxations, the points of both curves, and the searches for lower electronic states (144 atoms): 266 s on one H100.", "DD-r²SCAN relaxation of the perfect supercell, and band edges in the primitive cell, in our DFT code (144 atoms): 24 s on one H200.", "HISS in our DFT code: both charges' relaxations, the points of both curves, and the searches for lower electronic states (144 atoms): 380 s on one H100.", "HISS relaxation of the perfect supercell, and band edges in the primitive cell, in our DFT code (144 atoms): 34 s on one H200.", "r²SCAN in our DFT code: both charges' relaxations, the points of both curves, and the searches for lower electronic states (144 atoms): 939 s on 32 vCPUs (Intel Xeon 6975P-C).", "r²SCAN relaxation of the perfect supercell, and band edges in the primitive cell, in our DFT code (144 atoms): 17 s on 32 vCPUs (AMD EPYC)."]}